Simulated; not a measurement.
{"formula": "Cs2Pm2US6", "space_group": "C2/m", "property": "relaxed structure and formation energy", "method": {"name": "r²SCAN+rVV10", "program": "our DFT code", "known_error": "On compounds of Pa to Cm in our tests, with or without rVV10, it missed over 50 measured formation enthalpies by 0.07 to 0.08 eV per atom and 147 volumes by 2.2% on average. Its competing phases and elements may have used any of our builds. Put on one zero, their energies agreed within 0.13 meV per atom in nine of ten, but about one magnetic run in fifty ended in another state."}, "notes": ["A learned potential took the relaxation's first steps, and DFT finished it. No distortion of lower symmetry was looked for, except any that an order of spins or orbitals brings, so the crystal may be unstable against one.", "The values with spin–orbit coupling rest on a further run, with no atom moved and the spins started along c. All the others leave it out. With Pa to Cm we haven't tested the coupling's effect on the formation energy against measurement, and it can differ much between functionals and between programs.", "The hull is built from a list of measured and predicted phases of these elements, in the same method. Most of those were relaxed by a learned potential and then loosely by DFT, which in a few left the potential's cell as it was.", "The density takes Pm's mass number as 145.", "A label such as S1 counts that element's sites, in the structure's order.", "The formation energy is relative to bcc Cs, double hcp Pm, α-U and orthorhombic S₈.", "Our list of phases has no other structure of this formula, so none was compared.", "Pm is calculated as trivalent, with its 4f electrons held in the core, so their moment and levels are left out. Its PAW file is pslibrary's, regenerated with an added f projector that was set by agreement with VASP.", "Holding 4f in the core leaves false steps in formation energy from one lanthanide to the next. The energy above the hull mostly cancels these steps. A frozen 4f shell overstates the lanthanides' contraction. In our r²SCAN tests against measured cells, insulators' volumes were typically 2% too large with Pr or Nd and 1 to 2% too small with Dy to Tm, against 0.5% too large with Y, La or Lu.", "A partly filled 5f shell has several states in r²SCAN, and a calculation can end in one that is up to 0.1 eV per atom above the lowest, with another gap and another ranking of the magnetic orders.", "The moments on uranium are the spins alone, without the orbital moment, which opposes the spin and is usually as large or larger. The real moments on uranium, and their order, may be quite different, or they may vanish.", "Its gap is called direct or indirect in the zone of the magnetic cell, which is twice as large as the crystal's primitive cell and folds its bands. r²SCAN puts the filled 5f levels of uranium too high and the empty ones too low, so the real gap may be much wider than r²SCAN's.", "In our tests on compounds of Th, Pa and U, spin–orbit coupling's change in the formation energy was up to 0.08 eV per atom more positive in VASP than in our DFT code.", "Its values with spin–orbit coupling are our DFT code's without it, plus the changes that VASP finds in r²SCAN, since our DFT code can't add it with our PAW files that hold 4f electrons in the core.", "r²SCAN+rVV10 can choose the wrong magnetic order, or give one to a crystal that really has none."], "caution": "Some of these results are doubtful; see the notes after them.", "values": {"formation_energy_eV_per_atom": -2.048, "energy_above_hull_meV_per_atom": 13, "band_gap_eV": 0.94, "gap_is_direct": true, "least_direct_gap_eV": 0.94, "density_g_per_cm3": 4.58, "volume_Å3_per_atom": 32.5, "magnetic_order_without_4f_moments": "antiferromagnetic", "kind_of_order_is_decided_in_this_method": false, "net_moment_without_4f_moments_μB_per_formula_unit": 0.0, "formation_energy_with_spin_orbit_eV_per_atom": -2.037, "band_gap_with_spin_orbit_eV": 0.86, "dimensions_of_bonding": 3, "is_polar": false, "nearest_neighbours_Å": {"U–S": 2.73, "Pm–S": 2.82, "Cs–S": 3.5}, "neighbours": {"Cs": "6 S (2 at 3.50, 2 at 3.52 and 2 at 3.54 Å)", "Pm": "6 S (2 at 2.82 and 4 at 2.83 Å) [PmS₆ octahedron, angles 83 to 96°]", "U": "6 S at 2.73 Å [US₆ octahedron, angles 86 to 94°]", "S1": "1 U at 2.73 Å, 2 Pm at 2.82 Å and 2 Cs at 3.50 Å", "S2": "1 U at 2.73 Å, 2 Pm at 2.83 Å and 2 Cs at 3.52 and 3.54 Å"}, "lowest_mixture_of_other_formulas": [{"formula": "CsPmS2", "space_group": "P6_3/mmc", "share_of_atoms": 0.485, "formation_energy_eV_per_atom": -2.147, "structure_is_by_analogy": true}, {"formula": "Cs2U2S5", "space_group": "Cmce", "share_of_atoms": 0.273, "formation_energy_eV_per_atom": -1.762, "structure_is_from": "Alexandria"}, {"formula": "Pm2US5", "space_group": "Pnma", "share_of_atoms": 0.242, "formation_energy_eV_per_atom": -2.225, "structure_is_by_analogy": true}], "energy_above_that_mixture_meV_per_atom": 13}, "structure": {"cell": {"a": 7.146, "b": 12.276, "c": 8.501, "beta": 106.53}, "sites": [["Cs", "4g", 0, 0.17, 0], ["Pm", "4h", 0, 0.3346, 0.5], ["U", "2c", 0, 0, 0.5], ["S", "4i", 0.2603, 0, 0.3184], ["S", "8j", 0.2227, 0.1615, 0.6807]], "relaxed_in": "r²SCAN+rVV10", "before_relaxation": {"source": "a calculated one from the Alexandria database", "space_group": "C2/m", "cell": {"a": 7.161, "b": 12.366, "c": 8.6, "beta": 106.48}, "sites": [["Cs", "4g", 0, 0.1694, 0], ["Pm", "4h", 0, 0.3336, 0.5], ["U", "2c", 0, 0, 0.5], ["S", "4i", 0.2578, 0, 0.322], ["S", "8j", 0.2205, 0.1613, 0.6784]]}}, "notes_on_the_results": {"notes": ["Through its 6 S, Pm shares edges with 3 Pm and 3 U. Through its 6 S, U shares edges with 6 Pm. That count leaves out Cs.", "Promethium and uranium have no stable isotopes, so this crystal is radioactive.", "The magnetic order is undecided, since the lowest states are too close to rank with confidence.", "In VASP's r²SCAN, the gap with spin–orbit coupling is 0.73 eV, against 0.81 eV without it."]}, "run_times": {"relaxation_and_ground_state": ["The learned potential PET-OMat, first guess at the structure, which DFT may not use (11 atoms): 10 s on 4 vCPUs (AMD EPYC).", "Our DFT code, r²SCAN+rVV10 single point, 6 runs (11 atoms): from 14 s (40 k-points, light settings) to 29 s (24 k-points, spin-polarised) on 4 vCPUs (Intel Xeon), summing to 2.5 min.", "Our DFT code, r²SCAN+rVV10 single point, 8 runs (spin-polarised): from 12 s (22 atoms, 20 k-points, light settings) to 2.5 min (22 atoms, 64 k-points) on 16 vCPUs (Intel Xeon), summing to 5.1 min.", "Our DFT code, r²SCAN+rVV10 relaxation, 4 runs (spin-polarised): from 2.9 min (11 atoms, 48 k-points, 7 steps) to 5.3 min (11 atoms, 108 k-points, 5 steps) on 16 vCPUs (Intel Xeon), summing to 17 min.", "Our DFT code, r²SCAN+rVV10 relaxation (22 atoms, 32 k-points, spin-polarised, 5 steps): 8.4 min on 32 vCPUs (Intel Xeon).", "Our DFT code, r²SCAN+rVV10 single point, 2 runs (22 atoms, 64 k-points, spin-polarised): 4.0 to 14 min each on 16 vCPUs.", "Our DFT code, r²SCAN+rVV10 single point with band energies, 2 runs (22 atoms, 64 k-points, bands at 128 k-points, spin-polarised): 2.5 to 3.0 min each on 16 vCPUs (Intel Xeon).", "Our DFT code, r²SCAN+rVV10 single point with band energies, 2 runs (22 atoms, 64 k-points, spin-polarised): 5.5 min (bands at 30 k-points) and 6.8 min (bands at 128 k-points) on 16 vCPUs (Intel Xeon)."]}}